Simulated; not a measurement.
{"formula": "La3Al", "space_group": "P6_3/mmc", "property": "relaxed structure and formation energy", "method": {"name": "r²SCAN", "program": "dft", "known_error": "On alloys and other crystals with few anions or none in our tests, it missed measured formation enthalpies by 0.05 eV per atom and volumes by 1.5% on average."}, "notes": ["A learned potential took the relaxation's first steps, and DFT finished it. No distortion of lower symmetry was looked for, except any that an order of spins or orbitals brings, so the crystal may be unstable against one.", "The hull is built from a list of measured and predicted phases of these elements, in the same method. Most of those were relaxed by a learned potential and then loosely by DFT, which in a few left the potential's cell as it was.", "The states at the Fermi level are averaged over about 0.1 eV.", "The formation energy is relative to double hcp La and fcc Al."], "caution": "Some of these results are doubtful; see the notes after them.", "structure": {"cell": {"a": 7.25, "c": 5.439}, "sites": [["La", "6h", 0.8175, 0.635, 0.25], ["Al", "2c", "1/3", "2/3", 0.25]], "relaxed_in": "r²SCAN", "before_relaxation": {"source": "a calculated one from the Materials Project", "space_group": "P6_3/mmc", "cell": {"a": 7.251, "c": 5.458}, "sites": [["La", "6h", 0.8179, 0.6358, 0.25], ["Al", "2c", "1/3", "2/3", 0.25]]}}, "values": {"formation_energy_eV_per_atom": -0.259, "energy_above_hull_meV_per_atom": 0, "cohesive_energy_eV_per_atom": 4.11, "band_gap_eV": 0.0, "states_at_fermi_level_per_eV_per_atom": 1.15, "unenhanced_sommerfeld_coefficient_mJ_per_K2_per_mol_of_atoms": 2.7, "density_g_per_cm3": 5.95, "volume_Å3_per_atom": 30.95, "magnetic_order": "none", "dimensions_of_bonding": 3, "is_polar": false, "nearest_neighbours_Å": {"La–La": 3.28, "La–Al": 3.31}, "neighbours": {"La": "8 La (2 at 3.28, 4 at 3.56 and 2 at 3.97 Å) and 4 Al (2 at 3.31 and 2 at 3.63 Å) [anticuboctahedron]", "Al": "12 La (6 at 3.31 and 6 at 3.63 Å) [anticuboctahedron]"}, "lowest_mixture_of_other_formulas": [{"formula": "La2Al", "space_group": "Pnma", "share_of_atoms": 0.75, "formation_energy_eV_per_atom": -0.311, "structure_is_by_analogy": true}, {"formula": "La", "share_of_atoms": 0.25}], "energy_above_that_mixture_meV_per_atom": -26}, "measured": ["The measured electron–phonon coupling is 0.92, from heat capacity measurements (from the paper “Intermediately coupled type-II superconductivity in a La-based kagome metal La₃Al”).", "The measured superconducting critical temperature is 6.2 K, by resistivity and ac magnetic susceptibility (Medina et al., Physical Review B, 1998).", "Measured: density 5.971 g/cm³ (hexagonal, X-ray density)."], "notes_on_the_results": {"notes": ["Learned potentials relaxed some other structures of this formula and put them higher, and DFT didn't calculate them, so one may still be lower. The nearest is in space group Pm-3m, and is estimated to lie about 55 meV per atom higher.", "The relaxed crystal is itself among the listed phases, one from the Materials Project, and the Materials Project or the COD lists a sample in its space group.", "No lower state came from starting with parallel or opposed spins."]}, "run_times": {"relaxation_and_ground_state": ["r²SCAN single point, 14 runs (8 atoms): from 4 s (175 k-points, light settings) to 90 s (175 k-points, spin-polarised, light settings) on 4 vCPUs, summing to 8.0 min.", "r²SCAN single point, 4 runs (16 atoms, spin-polarised, light settings): from 34 s to 44 s (both of those: 100 k-points) on 16 vCPUs, summing to 2.5 min.", "r²SCAN relaxation, 2 runs (8 atoms, 189 k-points, spin-polarised, 5 steps): 39 to 46 s each on 16 vCPUs.", "r²SCAN single point with band energies (8 atoms, 252 k-points, bands at 96 k-points): 7 s on 16 vCPUs (AMD EPYC).", "Together these used 97 vCPU-minutes."]}}